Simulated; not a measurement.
{"formula": "Hf", "space_group": "P6_3/mmc", "property": "surface energy and work function", "of": {"face": "(1 0 -1 1)", "termination": "Hf, with Hf at 0.41 Å beneath it as cut"}, "method": {"name": "r²SCAN on a slab", "program": "dft", "known_error": "In our r²SCAN tests, work functions were 0.2 eV too low on average and up to 0.7 (37 faces of 16 crystals), and five elements' mean surface energies within 21% of measurement; compounds' are untested."}, "notes": ["The surface stress is rough: in our test on one face of a metal, it went from 0.8 to 1.9 N/m with the mesh and the thickness.", "The cut breaks 38.0 Hf–Hf (3.13 to 3.20 Å) bonds per nm², for the two new faces together.", "The slab is bare and stoichiometric. A learned potential (PET-OMat) chose its cut and starting positions, from which r²SCAN relaxed it. A reconstruction may have been missed, and no other thickness was tried.", "The values leave out spin–orbit coupling."], "caution": "The crystal's structure or ground state is in some doubt; see the notes after the results.", "structure": {"cell": {"a": 3.198, "c": 5.047}, "sites": [["Hf", "2c", "1/3", "2/3", 0.25]], "relaxed_in": "r²SCAN", "starting_structure": "a measured one from the Crystallography Open Database", "slab": {"atoms": 12, "thickness_A": 14.6, "surface_cell": {"a": 3.2, "b": 5.98, "gamma": 74.5}}}, "values": {"surface_energy_J_per_m2": 1.96, "work_function_eV": 3.94, "tensile_surface_stress_averaged_over_directions_N_per_m": 1.7, "outer_atoms_move_out_from_slab_middle_A": {"Hf": -0.09}}, "measured": ["The measured work function is 3.9 eV, at room temperature, by photoelectric yield, on a polycrystalline film (Eastman, Physical Review B, 1970).", "A measured value depends on the face, and on how clean and flat the surface was.", "Measured on Hf (P63/mmc): work function 3.53 eV (thermionic).", "Measured on Hf (P63/mmc): work function 3.53 eV (Richardson plot, bulk metal, thermionic emission).", "Measured on Hf (P63/mmc): work function 3.62 eV."], "ground_state": {"method": "r²SCAN", "program": "dft", "energy_above_hull_meV_per_atom": 0, "magnetic_order": "none"}, "notes_on_the_results": {"notes": ["The remaining notes are on the crystal's structure and ground state.", "Learned potentials relaxed some other structures of this formula and put them higher, and DFT didn't calculate them, so one may still be lower."]}, "run_times": {"this_property": ["The learned potential PET-OMat, first guess at the structure, which DFT may not use (2 atoms): 11 s on 4 vCPUs (Intel Xeon).", "The learned potential PET-OMat, screening and relaxations of candidate slabs, 3 runs (at most 112 atoms): from 20 s (1 face) to 53 s (12 faces) on 16 vCPUs (AMD EPYC), summing to 1.8 min.", "r²SCAN relaxation in a fixed cell (6 atoms, 144 k-points, cell with vacuum, 4 steps): 33 s on 4 vCPUs (AMD EPYC).", "r²SCAN relaxation in a fixed cell, 2 runs (12 atoms, cell with vacuum, 4 steps): 58 s (96 k-points) and 71 s (84 k-points) on 16 vCPUs (AMD EPYC).", "r²SCAN single point, 4 runs: from 4 s (2 atoms, 3,757 k-points) to 30 s (2 atoms, 4,590 k-points) on 4 vCPUs (AMD EPYC), summing to 66 s.", "r²SCAN single point, 2 runs (12 atoms, cell with vacuum): 23 s (187 k-points) and 77 s (170 k-points) on 16 vCPUs.", "Together these used 96 vCPU-minutes.", "These runs were for 3 cuts of its faces together."]}}